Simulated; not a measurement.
{"formula": "Sr3InRhO6", "space_group": "R-3c", "property": "shifts of the vibrations at Γ with pressure", "method": {"name": "harmonic modes at Γ, from force constants by perturbation theory in r²SCAN, in cells with 2% less and more volume, with the shape and atoms relaxed", "program": "The DFT code, with our own scripts for the modes and their slopes", "known_error": "In our tests on 14 insulators without moments, half of 62 measured slopes, all under 10 cm⁻¹ per GPa, were met within 0.4, and nine in ten within 1.1."}, "notes": ["A Grüneisen parameter is −d ln ν/d ln V, and a slope is that times the frequency over the bulk modulus, both at zero pressure and 0 K.", "In our tests, two codes' Grüneisen parameters differed by up to 0.15 for lines above 170 cm⁻¹, and mostly by up to 0.4 for those from 90 to 150, and none under 90 was compared. For a line near 90 cm⁻¹ that pressure softens fast, they were −5.9 and −4.4.", "Polar modes are taken at their transverse frequencies.", "The remaining notes are on the crystal's structure and ground state.", "The gap of an oxide of Zn, Cd, In or tetravalent Sn in r²SCAN is often half the real one."], "values": {"highest_mode_slope_cm-1_per_GPa": 4.7, "highest_mode_gruneisen_parameter": 0.97, "least_gruneisen_parameter_of_modes_from_50_cm-1": 0.89, "modes": [{"frequency_cm-1": 103, "symmetry": "Eg", "allowed_in": "Raman", "gruneisen_parameter": 1.3, "slope_cm-1_per_GPa": 1.1, "kinetic_energy_and_motion": "In 55%, Sr 36%"}, {"frequency_cm-1": 115, "symmetry": "A2g", "allowed_in": "neither Raman nor infrared", "gruneisen_parameter": 2.2, "slope_cm-1_per_GPa": 2.1, "kinetic_energy_and_motion": "Sr 91%"}, {"frequency_cm-1": 117, "symmetry": "Eg", "allowed_in": "Raman", "gruneisen_parameter": 1.8, "slope_cm-1_per_GPa": 1.8, "kinetic_energy_and_motion": "Sr 87%"}, {"frequency_cm-1": 117, "symmetry": "A2u", "allowed_in": "infrared", "gruneisen_parameter": 3.2, "slope_cm-1_per_GPa": 3.1, "kinetic_energy_and_motion": "Sr 67%, In 22%"}, {"frequency_cm-1": 120, "symmetry": "Eu", "allowed_in": "infrared", "gruneisen_parameter": 1.8, "slope_cm-1_per_GPa": 1.8, "kinetic_energy_and_motion": "Sr 95%"}, {"frequency_cm-1": 124, "symmetry": "A1g", "allowed_in": "Raman", "gruneisen_parameter": 2.1, "slope_cm-1_per_GPa": 2.1, "kinetic_energy_and_motion": "Sr 98%"}, {"frequency_cm-1": 131, "symmetry": "A2u", "allowed_in": "infrared", "gruneisen_parameter": 2.3, "slope_cm-1_per_GPa": 2.5, "kinetic_energy_and_motion": "Sr 84%"}, {"frequency_cm-1": 147, "symmetry": "Eu", "allowed_in": "infrared", "gruneisen_parameter": 1.2, "slope_cm-1_per_GPa": 1.4, "kinetic_energy_and_motion": "Sr 42%, Rh 38%"}, {"frequency_cm-1": 156, "symmetry": "A2g", "allowed_in": "neither Raman nor infrared", "gruneisen_parameter": 1.7, "slope_cm-1_per_GPa": 2.2, "kinetic_energy_and_motion": "Sr 71%, In 25%"}, {"frequency_cm-1": 159, "symmetry": "Eg", "allowed_in": "Raman", "gruneisen_parameter": 2.3, "slope_cm-1_per_GPa": 3.1, "kinetic_energy_and_motion": "Sr 89%"}, {"frequency_cm-1": 162, "symmetry": "Eu", "allowed_in": "infrared", "gruneisen_parameter": 1.1, "slope_cm-1_per_GPa": 1.5, "kinetic_energy_and_motion": "In 52%, Rh 26%"}, {"frequency_cm-1": 173, "symmetry": "A1u", "allowed_in": "neither Raman nor infrared", "gruneisen_parameter": 1.48, "slope_cm-1_per_GPa": 2.1, "kinetic_energy_and_motion": "Sr 94%"}, {"frequency_cm-1": 175, "symmetry": "Eu", "allowed_in": "infrared", "gruneisen_parameter": 2.39, "slope_cm-1_per_GPa": 3.5, "kinetic_energy_and_motion": "Sr 53%, Rh 27%"}, {"frequency_cm-1": 186, "symmetry": "Eu", "allowed_in": "infrared", "gruneisen_parameter": 2.16, "slope_cm-1_per_GPa": 3.3, "kinetic_energy_and_motion": "Sr 49%, Rh 30%"}, {"frequency_cm-1": 195, "symmetry": "Eg", "allowed_in": "Raman", "gruneisen_parameter": 1.6, "slope_cm-1_per_GPa": 2.6, "kinetic_energy_and_motion": "Sr 82%"}, {"frequency_cm-1": 203, "symmetry": "A2g", "allowed_in": "neither Raman nor infrared", "gruneisen_parameter": 1.8, "slope_cm-1_per_GPa": 3.0, "kinetic_energy_and_motion": "In 50%, Sr 27%, O 23%"}, {"frequency_cm-1": 222, "symmetry": "A2g", "allowed_in": "neither Raman nor infrared", "gruneisen_parameter": 2.27, "slope_cm-1_per_GPa": 4.2, "kinetic_energy_and_motion": "O 88%"}, {"frequency_cm-1": 229, "symmetry": "A1g", "allowed_in": "Raman", "gruneisen_parameter": 2.98, "slope_cm-1_per_GPa": 5.7, "kinetic_energy_and_motion": "O 98%"}, {"frequency_cm-1": 233, "symmetry": "A1u", "allowed_in": "neither Raman nor infrared", "gruneisen_parameter": 1.06, "slope_cm-1_per_GPa": 2.0, "kinetic_energy_and_motion": "Rh 66%, O 28%"}, {"frequency_cm-1": 259, "symmetry": "A2u", "allowed_in": "infrared", "gruneisen_parameter": 1.68, "slope_cm-1_per_GPa": 3.6, "kinetic_energy_and_motion": "O 75%, In 17%"}, {"frequency_cm-1": 266, "symmetry": "A2u", "allowed_in": "infrared", "gruneisen_parameter": 1.49, "slope_cm-1_per_GPa": 3.3, "kinetic_energy_and_motion": "O 47%, In 32%, Rh 20%"}, {"frequency_cm-1": 271, "symmetry": "Eg", "allowed_in": "Raman", "gruneisen_parameter": 2.02, "slope_cm-1_per_GPa": 4.6, "kinetic_energy_and_motion": "O 98%"}, {"frequency_cm-1": 289, "symmetry": "Eg", "allowed_in": "Raman", "gruneisen_parameter": 1.64, "slope_cm-1_per_GPa": 3.9, "kinetic_energy_and_motion": "O 84%"}, {"frequency_cm-1": 290, "symmetry": "A1u", "allowed_in": "neither Raman nor infrared", "gruneisen_parameter": 1.76, "slope_cm-1_per_GPa": 4.2, "kinetic_energy_and_motion": "O 98%"}, {"frequency_cm-1": 320, "symmetry": "Eu", "allowed_in": "infrared", "gruneisen_parameter": 1.44, "slope_cm-1_per_GPa": 3.8, "kinetic_energy_and_motion": "O 95%"}, {"frequency_cm-1": 354, "symmetry": "Eu", "allowed_in": "infrared", "gruneisen_parameter": 1.24, "slope_cm-1_per_GPa": 3.6, "kinetic_energy_and_motion": "O 90%"}, {"frequency_cm-1": 359, "symmetry": "Eg", "allowed_in": "Raman", "gruneisen_parameter": 1.3, "slope_cm-1_per_GPa": 3.9, "kinetic_energy_and_motion": "O 96%"}, {"frequency_cm-1": 377, "symmetry": "Eu", "allowed_in": "infrared", "gruneisen_parameter": 1.07, "slope_cm-1_per_GPa": 3.4, "kinetic_energy_and_motion": "O 88%"}, {"frequency_cm-1": 383, "symmetry": "Eg", "allowed_in": "Raman", "gruneisen_parameter": 1.18, "slope_cm-1_per_GPa": 3.7, "kinetic_energy_and_motion": "O 99%"}, {"frequency_cm-1": 402, "symmetry": "Eu", "allowed_in": "infrared", "gruneisen_parameter": 1.26, "slope_cm-1_per_GPa": 4.2, "kinetic_energy_and_motion": "O 97%"}, {"frequency_cm-1": 406, "symmetry": "A2g", "allowed_in": "neither Raman nor infrared", "gruneisen_parameter": 1.1, "slope_cm-1_per_GPa": 3.7, "kinetic_energy_and_motion": "O 85%"}, {"frequency_cm-1": 436, "symmetry": "A2u", "allowed_in": "infrared", "gruneisen_parameter": 0.89, "slope_cm-1_per_GPa": 3.2, "kinetic_energy_and_motion": "O 79%, Rh 19%"}, {"frequency_cm-1": 462, "symmetry": "A1g", "allowed_in": "Raman", "gruneisen_parameter": 1.07, "slope_cm-1_per_GPa": 4.1, "kinetic_energy_and_motion": "O 100%"}, {"frequency_cm-1": 472, "symmetry": "A2u", "allowed_in": "infrared", "gruneisen_parameter": 1.46, "slope_cm-1_per_GPa": 5.7, "kinetic_energy_and_motion": "O 75%, Rh 22%; stretches Rh–O"}, {"frequency_cm-1": 489, "symmetry": "Eu", "allowed_in": "infrared", "gruneisen_parameter": 1.29, "slope_cm-1_per_GPa": 5.2, "kinetic_energy_and_motion": "O 79%, Rh 21%; stretches Rh–O"}, {"frequency_cm-1": 498, "symmetry": "A1u", "allowed_in": "neither Raman nor infrared", "gruneisen_parameter": 1.25, "slope_cm-1_per_GPa": 5.2, "kinetic_energy_and_motion": "O 73%, Rh 27%; stretches Rh–O"}, {"frequency_cm-1": 516, "symmetry": "A1u", "allowed_in": "neither Raman nor infrared", "gruneisen_parameter": 0.95, "slope_cm-1_per_GPa": 4.1, "kinetic_energy_and_motion": "O 100%"}, {"frequency_cm-1": 527, "symmetry": "Eu", "allowed_in": "infrared", "gruneisen_parameter": 1.17, "slope_cm-1_per_GPa": 5.1, "kinetic_energy_and_motion": "O 84%; stretches Rh–O"}, {"frequency_cm-1": 531, "symmetry": "Eg", "allowed_in": "Raman", "gruneisen_parameter": 1.19, "slope_cm-1_per_GPa": 5.3, "kinetic_energy_and_motion": "O 100%; stretches Rh–O"}, {"frequency_cm-1": 552, "symmetry": "Eg", "allowed_in": "Raman", "gruneisen_parameter": 1.09, "slope_cm-1_per_GPa": 5.0, "kinetic_energy_and_motion": "O 100%; stretches Rh–O"}, {"frequency_cm-1": 555, "symmetry": "A2g", "allowed_in": "neither Raman nor infrared", "gruneisen_parameter": 1.06, "slope_cm-1_per_GPa": 4.9, "kinetic_energy_and_motion": "O 100%; stretches Rh–O"}, {"frequency_cm-1": 578, "symmetry": "A1g", "allowed_in": "Raman", "gruneisen_parameter": 0.97, "slope_cm-1_per_GPa": 4.7, "kinetic_energy_and_motion": "O 100%; stretches Rh–O"}], "bulk_modulus_GPa": 120, "percent_change_of_axes_for_1_percent_of_volume": {"a": 0.37, "c": 0.26}}, "structure": {"cell": {"a": 9.631, "c": 11.425}, "sites": [["Sr", "18e", 0.3694, 0, 0.25], ["In", "6a", 0, 0, 0.25], ["Rh", "6b", 0, 0, 0], ["O", "36f", 0.0206, 0.1748, 0.385]], "relaxed_in": "r²SCAN", "starting_structure": "a calculated one from the Materials Project"}, "ground_state": {"method": "r²SCAN", "program": "dft", "energy_above_hull_meV_per_atom": 0, "magnetic_order": "none"}, "notes_on_the_results": {"notes": ["A separate calculation of its harmonic spectrum, by frozen waves, found no imaginary mode at its own wavevectors."]}, "run_times": {"this_property": ["r²SCAN relaxation in a fixed cell, 5 runs (22 atoms, 128 k-points): from 11 s (1 step) to 23 s (4 steps) on 16 vCPUs (AMD EPYC), summing to 75 s.", "r²SCAN DFPT Γ-point phonons with their ground state, 3 runs (22 atoms, 54 k-points): 44 to 49 s each on 16 vCPUs (AMD EPYC), summing to 2.3 min.", "Together these used 57 vCPU-minutes."]}}